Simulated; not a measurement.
{"formula": "V(CN2)F", "space_group": "Cmcm", "property": "magnetic ordering temperature, exchange couplings and magnons", "method": {"name": "r²SCAN linear response, with a classical Monte Carlo", "program": "The DFT code and UppASD 6.0.2"}, "notes": ["The spins are turned slightly, with all the electrons free to relax, and the energy is mapped on E = −Σ J e·e over pairs of unit vectors, so a positive J favours parallel spins.", "The Curie–Weiss temperature is much rougher than an ordering temperature, and can have the wrong sign where couplings compete.", "A coupling's neighbours are the number of such pairs that an atom of its first site has, on average.", "With the same couplings, quantum spins S would have mean-field and Curie–Weiss temperatures (S + 1)/S times as large as these classical ones.", "The remaining notes are on the crystal's structure and ground state.", "Without a U, the gap in r²SCAN+rVV10 of a compound with moments on an open d shell can be several times too narrow.", "r²SCAN+rVV10 can choose the wrong magnetic order, or give one to a crystal that really has none."], "caution": "Some of these results are doubtful; see the notes after them.", "structure": {"cell": {"a": 2.829, "b": 9.47, "c": 7.935}, "sites": [["V", "4c", 0, 0.3112, 0.25], ["C", "4a", 0, 0, 0], ["N", "8f", 0, 0.1067, 0.5856], ["F", "4c", 0, 0.6612, 0.25]], "relaxed_in": "r²SCAN+rVV10", "starting_structure": "a calculated one from the Alexandria database"}, "values": {"neel_temperature_K": 171, "mean_field_temperature_K": 411, "curie_weiss_temperature_K": -217, "model_keeps_the_order": true, "magnon_bandwidth_meV": 139, "fastest_magnon_speed_km_per_s": 38, "mean_spins_with_what_they_induce_μB": {"V": 1.91}, "chief_couplings": [{"pair": "V–V", "distance_Å": 2.83, "neighbours": 2, "spins": "opposed", "J_meV": -35.5}, {"pair": "V–V", "distance_Å": 4.94, "neighbours": 4, "spins": "half opposed", "J_meV": -0.26}, {"pair": "V–V", "distance_Å": 5.34, "neighbours": 2, "spins": "parallel", "J_meV": 11.5}, {"pair": "V–V", "distance_Å": 5.66, "neighbours": 2, "spins": "parallel", "J_meV": 1.2}, {"pair": "V–V", "distance_Å": 6.04, "neighbours": 4, "spins": "opposed", "J_meV": -2.5}]}, "ground_state": {"method": "r²SCAN+rVV10", "program": "dft", "energy_above_hull_meV_per_atom": 245, "magnetic_order": "antiferromagnetic"}, "notes_on_the_results": {"notes": ["In this calculation it is an insulator.", "All of one atom's couplings add up to: V +106 meV. In such a sum each counts as positive where it favours this order. The model fades them out between 7 and 14 Å, and each sum is of the faded ones, though the chief couplings are given whole. In the model, parallel spins lie 81 meV per spin above this order, with the structure held.", "This order isn't quite stable in the model, but cooling it in UppASD finds nothing that is lower by a thousandth of its energy.", "In one direction its order has next to no stiffness, since its layers or chains are hardly coupled or since couplings cancel, and a lone layer or chain of such spins never quite orders. So the Monte Carlo's figure is only an estimate: the temperature at which the order spreads across the finite sample that was simulated, or across one of its layers. Whether and where the real crystal orders would depend on its anisotropy and on quantum fluctuations, which are left out.", "The magnons are from linear spin-wave theory without anisotropy. The long waves' speed in the slowest direction couldn't be settled.", "The response is on a k-mesh of 126 points, with a smearing of 0.05 eV."]}, "run_times": {"this_property": ["r²SCAN single point (20 atoms, 90 k-points, spin-polarised, light settings): 11 s on 16 vCPUs (AMD EPYC).", "r²SCAN single point with exchange couplings (20 atoms, 126 k-points, spin-polarised): 2.2 min on 16 vCPUs (Intel Xeon).", "UppASD, classical Heisenberg Monte Carlo temperature scan with the model's ground state and spin waves (4 spins and 460 couplings per cell, supercells of some thousands of spins): 7.3 min on 2 vCPUs (AMD EPYC).", "Together these used 53 vCPU-minutes."]}}